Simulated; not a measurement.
{"formula": "ZnGeF6", "space_group": "R-3", "property": "band gap", "method": {"name": "HSE06, without phonons or spin–orbit coupling, but for the values that name the coupling", "program": "dft"}, "notes": ["Coordinates of k are in the reciprocal axes of the conventional cell."], "values": {"band_gap_eV": 7.27, "gap_type": "indirect", "valence_top_at": "zone-boundary point k = (0, 0.5, 1)", "conduction_bottom_at": "Γ", "least_direct_gap_eV": 7.31, "least_direct_gap_at": "Γ", "band_gap_with_spin_orbit_eV": 7.26}, "structure": {"cell": {"a": 4.96, "c": 13.279}, "sites": [["Zn", "3a", 0, 0, 0], ["Ge", "3b", 0, 0, 0.5], ["F", "18f", 0.0226, 0.3869, 0.2451]], "relaxed_in": "r²SCAN", "starting_structure": "a calculated one, made by putting other elements into a structure from the Materials Project or the Crystallography Open Database and relaxing it with the learned potential PET-OMat"}, "ground_state": {"method": "r²SCAN", "program": "dft", "energy_above_hull_meV_per_atom": 0, "band_gap_eV": 5.52, "magnetic_order": "none"}, "notes_on_the_results": {"notes": ["The gap with spin–orbit coupling is HSE06's, less the 0.01 eV that the coupling takes from the gap in r²SCAN on this structure."], "on_the_method": {"known_error": "In our tests on 19 halides to which it gave over 6 eV, HSE06 was 2 eV narrower than the measured gap on average."}}, "run_times": {"this_property": ["HSE06 single point (8 atoms, 4×4×4 k-mesh): 8 s on 16 vCPUs (AMD EPYC).", "r²SCAN+SOC single point with band energies (8 atoms, 100 k-points, with a search for the band edges over many further k-points): 8 s on 16 vCPUs (AMD EPYC).", "Together these used 4.3 vCPU-minutes.", "Of these, the runs added for a study of the band edges with spin–orbit coupling (methods run: r²SCAN+SOC) used 2.1 vCPU-minutes.", "A calculation may also rest on runs that weren't added for it."]}}